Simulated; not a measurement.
{"formula": "Ti6RhAs2", "space_group": "P-62m", "property": "plasma frequency and Fermi velocity", "method": {"name": "r²SCAN", "program": "The DFT code and BoltzTraP2 26.3.1", "known_error": "In our tests on 28 metals, its plasma frequencies missed the measured ones by 13% in the median and were mostly too high, most of all in the magnets Fe and FeSn, at 1.7 and 2.6 times the measured."}, "notes": ["BoltzTraP2 interpolated the bands from 154 irreducible k-points. The sums over the Fermi surface are at 300 K, without spin–orbit coupling. The plasma frequency is Drude's, unscreened. All electrons are taken to have one mean free path λ, which isn't calculated. Correlations that make electrons heavier are left out."], "structure": {"cell": {"a": 7.055, "c": 3.351}, "sites": [["Ti", "3f", 0.4132, 0, 0], ["Ti", "3g", 0.7397, 0, 0.5], ["Rh", "1a", 0, 0, 0], ["As", "2d", "1/3", "2/3", 0.5]], "relaxed_in": "r²SCAN", "starting_structure": "a calculated one from the Alexandria database"}, "values": {"plasma_frequency_eV": 3.26, "rms_fermi_velocity_1e5_m_per_s": 2.92, "resistivity_times_mean_free_path_1e-16_ohm_m2": 14.0, "lowest_plasma_frequency_eV": 2.16, "highest_plasma_frequency_eV": 4.75, "resistivity_times_mean_free_path_along_best_axis_1e-16_ohm_m2": 6.8, "resistivity_times_mean_free_path_along_worst_axis_1e-16_ohm_m2": 29.7}, "ground_state": {"method": "r²SCAN", "program": "dft", "energy_above_hull_meV_per_atom": 62, "magnetic_order": "none"}, "notes_on_the_results": {"notes": ["The plasma frequency is 2.16 eV in the ab plane and 4.75 along c, with a root mean square of 3.26. On their own k-mesh, these sums have 0.76 states per eV and atom at the Fermi level.", "The resistivity times λ is 29.7 × 10⁻¹⁶ Ω m² in the ab plane and 6.80 along c, with a harmonic mean of 14.0."]}, "run_times": {"this_property": ["r²SCAN single point with band energies (9 atoms, 432 k-points, bands at 64 k-points): 21 s on 4 vCPUs (Intel Xeon).", "r²SCAN single point with band energies, 2 runs (9 atoms, 432 k-points): 14 s (bands at 154 k-points) and 15 s (bands at 320 k-points) on 16 vCPUs.", "BoltzTraP2, band interpolation and Boltzmann transport, 2 runs (9 atoms, 9 bands): 4 s (64 irreducible k-points) and 4 s (154 irreducible k-points) on 4 vCPUs (AMD EPYC).", "Together these used 9.7 vCPU-minutes."]}}